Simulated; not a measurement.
{"formula": "Y2CS", "space_group": "R3m", "property": "spin–orbit splittings at the band edges", "method": {"name": "r²SCAN with spin–orbit coupling", "program": "dft", "known_error": "In our tests on 11 semiconductors with no atom heavier than tellurium, r²SCAN's split-off energies were typically 5% under the measured ones (in Carrier and Wei, arXiv:cond-mat/0403409), while its gaps are usually too narrow, and its spin splittings have had only one test against measurement (Sakano et al., arXiv:1205.3005)."}, "notes": ["The bands, and so the gap, were made self-consistent with spin–orbit coupling, with no atom moved.", "Coordinates of k are in the reciprocal axes of the conventional cell."], "structure": {"cell": {"a": 3.681, "c": 19.599}, "sites": [["Y", "3a", 0, 0, 0], ["Y", "3a", 0, 0, 0.1951], ["C", "3a", 0, 0, 0.5966], ["S", "3a", 0, 0, 0.7657]], "relaxed_in": "r²SCAN", "starting_structure": "a calculated one from the Alexandria database"}, "values": {"r²SCAN_gap_without_the_coupling_eV": 0.66, "r²SCAN_gap_with_the_coupling_eV": 0.66, "valence_top_at": "zone-boundary point k = (0, 0.5, 1)", "conduction_bottom_at": "zone-boundary point k = (0, 0.5, 1)", "valence_spin_splitting_meV": 0, "valence_spin_splitting_coefficient_α_eV_Å": "under 0.05", "conduction_spin_splitting_meV": 0, "conduction_spin_splitting_coefficient_α_eV_Å": 0.06}, "ground_state": {"method": "r²SCAN", "program": "dft", "energy_above_hull_meV_per_atom": 90, "magnetic_order": "none"}, "notes_on_the_results": {"notes": ["Without the coupling, neither edge is a threefold level that lies clear of the other bands, so no split-off energy is given.", "Spins at the valence edge: the band's two branches lie within 1 meV of each other. Near the zone-boundary point k = (0, 0.5, 1) they have no splitting that is linear in k, or one with a coefficient under 0.05 eV Å. The fit gives about 0.042, which is too small to be resolved here.", "Spins at the conduction edge: the band's two branches lie within 1 meV of each other. Near the zone-boundary point k = (0, 0.5, 1) they part by 2αk, with a linear coefficient α of 0.06 eV Å along [1 0 0] and next to nothing across it. The spins keep mostly to one axis, roughly along [0 1 −3]. Their component along it makes up 97% of their squared length, with each direction of k weighted by its splitting squared. Rashba's pattern makes up 66% of the spins' squared length, with the same weights.", "The remaining notes are on the crystal's structure and ground state.", "The crystal lies 90 meV per atom above another structure of this formula, one from Alexandria in space group R-3m.", "At its size, the gap in r²SCAN is typically 20 to 40% too narrow, by our tests, and can be under half the real one."]}, "run_times": {"this_property": ["r²SCAN+SOC single point with band energies (4 atoms, 242 k-points, with a search for the band edges over many further k-points): 6 s on 16 vCPUs (Intel Xeon)."]}}